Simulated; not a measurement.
{"formula": "Ba4SbI3", "space_group": "P2/c", "property": "orbital make-up of the electronic states", "method": {"name": "r²SCAN+rVV10, with Löwdin's projections of the states", "program": "our DFT code", "known_error": "In our tests on 61 crystals, our DFT code and VASP agreed within 0.05 eV on a centre and 1 point on a share nine times in ten, but another choice of orbitals often changes a share by 10 to 60% of itself, and typically moves a centre by 0.1 eV, or by 0.3 for an early metal's d and 0.7 for a metal's p."}, "notes": ["Our DFT code projects the states on free atoms' orbitals, made orthogonal by Löwdin's method, and our own script averages over energy, so counts and shares are approximate.", "A shell's centre is the mean energy of the middle 80% of its filled states, over all its element's atoms, and its marks are the means around their 10% and 90% points. Its count includes its share of the bonds, so a formally empty shell has one too.", "Energies are from the Fermi level, and states are counted down to −17 eV. A shell may have gaps between its marks, so its centre is a mean and needn't be a level. Weight in a distant band can pull a mark far out, and the centre too.", "Densities of states are of both spins, and are converged to about 5%, except beside narrow peaks and in dips. Those at the Fermi level are averaged over about 0.1 eV, so beside a steep edge they take in its tail.", "The rest of the states lies in shells that aren't named, such as most elements' outer s, or in no orbital, as between the atoms. Most metals' empty p shells aren't projected on, so their neighbours' counts and shares take in part of that weight.", "The empty d shell of Ba is projected on for the shares, and not for the counts.", "The d shell of Ba is wide enough to take in part of the neighbours' states, so its weight at the Fermi level can be too high.", "These states are calculated without spin–orbit coupling, which would split Ba 5p, I 5p and Sb 5p."], "values": {"filled_shells": {"Ba 5p": {"electrons_per_atom": 6.0, "centre_eV": -15.03, "lower_mark_eV": -15.6, "upper_mark_eV": -14.6}, "Sb 5s": {"electrons_per_atom": 1.8, "centre_eV": -8.94, "lower_mark_eV": -9.5, "upper_mark_eV": -8.9}, "Sb 5p": {"electrons_per_atom": 5.0, "centre_eV": -2.16, "lower_mark_eV": -2.6, "upper_mark_eV": -1.9}, "I 5p": {"electrons_per_atom": 5.7, "centre_eV": -5.61, "lower_mark_eV": -6.1, "upper_mark_eV": -5.3}}, "states_at_the_fermi_level_per_eV_per_atom": 0.49, "mean_states_per_eV_per_atom_in_ranges_from_the_fermi_level": {"−1.5 to 0 eV": 0.17, "−0.3 to 0 eV": 0.42, "0 to 0.3 eV": 0.53, "0 to 1.5 eV": 0.82}, "shares_at_the_fermi_level_percent": {"Ba 5d": 86, "I 5p": 3, "Sb 5p": 2, "the rest": 8}, "states_at_the_fermi_level_per_eV_per_atom_of_its_element": {"Ba 5d": 0.84, "Sb 5s": 0.002, "Sb 5p": 0.084, "I 5p": 0.041}}, "structure": {"cell": {"a": 8.541, "b": 9.876, "c": 8.6, "beta": 109.47}, "sites": [["Ba", "4g", 0.2333, 0.1157, 0], ["Ba", "4g", 0.2407, 0.3698, 0.491], ["Sb", "2e", 0, 0.1299, 0.25], ["I", "2e", 0, 0.6263, 0.25], ["I", "2f", 0.5, 0.375, 0.25], ["I", "2f", 0.5, 0.8715, 0.25]], "relaxed_in": "r²SCAN+rVV10", "starting_structure": "a calculated one from the Alexandria database"}, "ground_state": {"method": "r²SCAN+rVV10", "program": "our DFT code", "energy_above_hull_meV_per_atom": 3, "magnetic_order": "none"}, "notes_on_the_results": {"notes": ["Within 1.5 eV of the Fermi level the density of states, per eV and atom and averaged over about 0.1 eV, is highest (1.15) at the upper end of that range. Unaveraged, it is under 0.002, as in a gap or a very light band, from about −1.86 to −0.96 eV."]}, "run_times": {"this_property": ["Our DFT code, r²SCAN+rVV10 single point with density of states, 2 runs (16 atoms, 100 k-points, 448-point k-mesh for the density of states): 3.2 to 3.4 min each on 16 vCPUs (Intel Xeon).", "Of these, the runs added for the analysis of the shells (methods run: r²SCAN+rVV10) used 54 vCPU-minutes.", "Of these, the runs added for the analysis of the Fermi level (methods run: r²SCAN+rVV10) used 51 vCPU-minutes.", "A calculation may also rest on runs that weren't added for it."]}}